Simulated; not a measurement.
{"formula": "C8H13ClN2O4Pd", "space_group": "P2_1/m", "property": "electric field gradients and quadrupole couplings", "method": {"name": "r²SCAN+rVV10", "program": "dft", "known_error": "In our tests on 74 crystals, 83 quadrupole couplings of various elements lay typically 10% from the measured ones, and within 25% four times in five, though small ones can be far off."}, "notes": ["The gradients are for atoms at rest. Vzz is the tensor's principal value of largest size. A coupling is the size of eQVzz/h, for the isotope's tabulated quadrupole moment Q (Stone, IAEA, INDC(NDS)-0833, 2021). A site's number counts its element's sites in the structure's order.", "Our tests had no ²H, and no ¹⁴N in a molecule. Where water or a CH₃, NH₃ or NH₄ group turns, a measured coupling is an average, and can be far smaller.", "The remaining notes are on the crystal's structure and ground state.", "In a crystal of molecules, the gap in r²SCAN+rVV10 was typically 35 to 45% narrower than by G₀W₀ in our tests."], "caution": "Some of these results are doubtful; see the notes after them.", "values": {"sites": {"N": {"Vzz_1e21_V_per_m2": -4.55, "asymmetry": 0.08, "isotope": "14N", "quadrupole_coupling_size_MHz": 2.25, "highest_NQR_line_MHz": 1.73}, "H1": {"Vzz_1e21_V_per_m2": 2.71, "asymmetry": 0.03, "isotope": "2H", "quadrupole_coupling_size_MHz": 0.187, "highest_NQR_line_MHz": 0.142}, "H2": {"Vzz_1e21_V_per_m2": 2.79, "asymmetry": 0.05, "isotope": "2H", "quadrupole_coupling_size_MHz": 0.193, "highest_NQR_line_MHz": 0.147}, "H3": {"Vzz_1e21_V_per_m2": 2.78, "asymmetry": 0.04, "isotope": "2H", "quadrupole_coupling_size_MHz": 0.192, "highest_NQR_line_MHz": 0.146}, "H4": {"Vzz_1e21_V_per_m2": 2.81, "asymmetry": 0.04, "isotope": "2H", "quadrupole_coupling_size_MHz": 0.194, "highest_NQR_line_MHz": 0.148}, "H5": {"Vzz_1e21_V_per_m2": 2.7, "asymmetry": 0.04, "isotope": "2H", "quadrupole_coupling_size_MHz": 0.187, "highest_NQR_line_MHz": 0.142}, "H6": {"Vzz_1e21_V_per_m2": 2.65, "asymmetry": 0.03, "isotope": "2H", "quadrupole_coupling_size_MHz": 0.183, "highest_NQR_line_MHz": 0.139}, "H7": {"Vzz_1e21_V_per_m2": 2.84, "asymmetry": 0.04, "isotope": "2H", "quadrupole_coupling_size_MHz": 0.196, "highest_NQR_line_MHz": 0.149}, "Pd": {"Vzz_1e21_V_per_m2": null}, "C1": {"Vzz_1e21_V_per_m2": 0.99, "asymmetry": 0.14}, "C2": {"Vzz_1e21_V_per_m2": 4.75, "asymmetry": 0.07}, "C3": {"Vzz_1e21_V_per_m2": -3.9, "asymmetry": 0.07}, "C4": {"Vzz_1e21_V_per_m2": 2.85, "asymmetry": 0.22}, "C5": {"Vzz_1e21_V_per_m2": 2.31, "asymmetry": 0.06}, "O1": {"Vzz_1e21_V_per_m2": 19.6, "asymmetry": 0.01, "isotope": "17O", "quadrupole_coupling_size_MHz": 12.1, "highest_NQR_line_MHz": 3.64}, "O2": {"Vzz_1e21_V_per_m2": 19.5, "asymmetry": 0.02, "isotope": "17O", "quadrupole_coupling_size_MHz": 12.1, "highest_NQR_line_MHz": 3.62}, "O3": {"Vzz_1e21_V_per_m2": 19.6, "asymmetry": 0.01, "isotope": "17O", "quadrupole_coupling_size_MHz": 12.1, "highest_NQR_line_MHz": 3.64}, "Cl": {"Vzz_1e21_V_per_m2": -0.21, "asymmetry": 0.13, "Vzz_axis": "towards a neighbouring O", "isotope": "35Cl", "quadrupole_coupling_size_MHz": 0.422, "highest_NQR_line_MHz": 0.212}}}, "structure": {"cell": {"a": 7.194, "b": 10.388, "c": 8.102, "beta": 96.28}, "sites": [["N", "4f", 0.0824, 0.1088, 0.2176], ["H", "2e", 0.4138, 0.25, 0.4594], ["H", "4f", 0.077, 0.6322, 0.3936], ["H", "4f", 0.1948, 0.646, 0.0534], ["H", "4f", 0.2429, 0.5441, 0.5434], ["H", "4f", 0.3032, 0.5207, 0.949], ["H", "4f", 0.4067, 0.5762, 0.147], ["H", "4f", 0.5005, 0.6647, 0.7053], ["Pd", "2e", 0.9532, 0.25, 0.3397], ["C", "2e", 0.5206, 0.25, 0.3729], ["C", "2e", 0.7095, 0.25, 0.4699], ["C", "4f", 0.1676, 0.0356, 0.1506], ["C", "4f", 0.1858, 0.6356, 0.4977], ["C", "4f", 0.2752, 0.5572, 0.0702], ["O", "2e", 0.073, 0.25, 0.8441], ["O", "2e", 0.3858, 0.25, 0.9715], ["O", "4f", 0.3069, 0.1358, 0.7205], ["Cl", "2e", 0.2682, 0.25, 0.8146]], "relaxed_in": "r²SCAN+rVV10", "starting_structure": "a measured one from the Crystallography Open Database"}, "ground_state": {"method": "r²SCAN+rVV10", "program": "dft", "energy_above_hull_meV_per_atom": 542, "magnetic_order": "none"}, "notes_on_the_results": {"notes": ["In 10²¹ V/m², Vzz comes out as −2.2 (asymmetry 0.86) at Pd. That isn't given as a value, since it's what is left of large parts that cancel, on which our codes have disagreed.", "By Löwdin's projections, Cl's p orbital along the axis of Vzz holds 1.01 electrons, and the two across it 1.01 each on average. These counts move charge from anions to cations, so they compare only between sites with like neighbours, and to about 0.03 electron. In our tests an imbalance of under 0.2 electron followed the gradient poorly.", "Where the asymmetry is near 1, Vzz's sign and axis say little.", "The remaining notes are on the crystal's structure and ground state.", "Its volume ends 6% smaller than in the measured structure from which it began. The calculation leaves out thermal and zero-point expansion."]}, "run_times": {"this_property": ["r²SCAN+rVV10 single point with electric field gradients (58 atoms, 72 k-points): 16 s on 16 vCPUs (AMD EPYC).", "r²SCAN+rVV10 single point (58 atoms, 72 k-points): 36 s on 16 vCPUs (AMD EPYC).", "Together these used 14 vCPU-minutes."]}}